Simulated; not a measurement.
{"formula": "CuTaO3", "space_group": "Pnma", "property": "effective masses", "method": {"name": "r²SCAN without spin–orbit coupling or phonons, as the bare bands' conductivity masses, averaged over each edge's carriers at 300 K", "program": "The DFT code and BoltzTraP2 26.3.1"}, "notes": ["A carrier's mass is the harmonic mean over directions.", "The distance to the next band is the least at one k-point, among the states within 0.1 eV of the edge.", "Spin–orbit coupling on its heavy atoms can change the masses markedly.", "Coordinates of k are in the reciprocal axes of the conventional cell.", "The remaining notes are on the crystal's structure and ground state.", "r²SCAN binds monovalent Cu in oxides too weakly against divalent Cu and the metal, by about 0.1 eV for each Cu atom in our test against measurement. So it makes Cu₂O unstable against CuO and Cu, though the real one is stable.", "r²SCAN puts Cu's and Ag's filled d levels too high, so such a compound's gap is typically 0.8 to 1.5 eV too narrow, and can close.", "With spin–orbit coupling a gap in r²SCAN is usually too narrow, so it needn't be nearer the real one than the gap without."], "caution": "Some of these results are doubtful; see the notes after them.", "structure": {"cell": {"a": 5.602, "b": 7.701, "c": 5.2}, "sites": [["Cu", "4c", 0.07, 0.25, 0.4795], ["Ta", "4a", 0, 0, 0], ["O", "4c", 0.0209, 0.25, 0.1073], ["O", "8d", 0.2028, 0.0545, 0.6965]], "relaxed_in": "r²SCAN", "starting_structure": "a calculated one from the Open Quantum Materials Database"}, "values": {"electron_mass_mₑ": 0.65, "electron_masses_by_direction_mₑ": {"along a": 0.54, "along b": 0.64, "along c": 0.86}, "electron_density_of_states_mass_mₑ": 2.5, "effective_density_of_conduction_states_at_300_K_per_cm3": 9.7e+19, "conduction_bottom_at": "zone-boundary point k = (0.5, 0, 0.5)", "distance_to_the_next_conduction_band_eV": 0.0, "hole_mass_mₑ": 7.2, "hole_masses_by_direction_mₑ": {"along b": 5.6, "along c": 7.1, "along a": 9.9}, "hole_density_of_states_mass_mₑ": 11, "effective_density_of_valence_states_at_300_K_per_cm3": 8.9e+20, "valence_top_at": "zone-boundary point k = (0.5, 0, 0)", "distance_to_the_next_valence_band_eV": 0.0}, "ground_state": {"method": "r²SCAN", "program": "dft", "energy_above_hull_meV_per_atom": 102, "magnetic_order": "none"}, "notes_on_the_results": {"notes": ["Two bands meet at the conduction bottom.", "Two bands meet at the valence top.", "With spin–orbit coupling the conduction bottom is at Γ, so the electrons' masses may differ from these.", "The gap of these bands, 0.97 eV, is well under HSE06's with spin–orbit coupling, 2.03, so their edges may be other states than the real ones, or have other shapes.", "The remaining notes are on the crystal's structure and ground state.", "Another structure of this formula, one from the Materials Project in space group C2/m, lies 60 meV per atom below the crystal."], "on_the_method": {"known_error": "We have no test on bands as narrow as its holes', whose masses depend strongly on the functional, and whose real carriers often hop as small polarons."}}, "run_times": {"this_property": ["r²SCAN single point with band energies, 6 runs (20 atoms, 96 k-points): from 15 s (bands at 54 k-points) to 32 s (bands at 320 k-points) on 16 vCPUs (AMD EPYC), summing to 2.1 min.", "r²SCAN single point with band energies (20 atoms, 96 k-points, bands at 1 k-point): 15 s on 4 vCPUs (AMD EPYC).", "BoltzTraP2, band interpolation and Boltzmann transport (20 atoms, 12 bands, 801 irreducible k-points): 36 s on 4 vCPUs (AMD EPYC).", "Together these used 36 vCPU-minutes."]}}